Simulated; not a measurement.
{"material": "amorphous SiO₂/largely crystalline HfO₂ with an oxide layer of 50% Li and 50% P", "family": "dipole layers between amorphous silica and largely crystalline hafnia", "design": {"dopant": "Li", "codopant": "P", "share": 50}, "added_cations_1e14_per_cm2": {"Li": 3.63, "P": 3.63}, "method": "Learned potentials made this structure. NEP89 quenched the two films, and PET-MAD relaxed them, and then, with every mass set to 25 u, melted the middle of the stack at 5000 K, held it at 3200 K for 4.5 ps, cooled it to 1400 K in 9 ps and then to 100 K, and relaxed it. r²SCAN at 500 eV (PAW, Γ point, dipole correction) then relaxed it for up to 12 steps, towards 0.12 eV/Å. Atoms tagged 0 stayed where the potentials put them, and those tagged 2 moved as one body. The undoped stacks' and crystalline oxides' values were calculated beforehand in the DFT code, with the same PAW files. A threshold shift is the vacuum step of a blank, which is the same stack with a layer of HfO₂, less this stack's. In trials with P alone, no chain of bonds joined the silica to the hafnia in 3 of 16 cells. The shift of such a cell is that of two separate faces with the oxide between them, and not of a bonded gate stack.", "check_against_measurements": "This method missed its check: for six elements, differences between mean shifts were 0.32 V off, where 0.25 was allowed and predicting no change gives 0.44. That supports a large change's direction, and not its size. The other quantities are unchecked. No measured shift was compared for Li. No measured shift was compared for P.", "limits": "There is no silicon channel, gate metal or fixed charge, and the layer was put at the interface by hand. The potentials have no explicit long-range electrostatics. PET-MAD's energies favour large dipoles more than r²SCAN's do, so it probably exaggerates differences between layers. The slab's free faces can set its gap. The melt's height is fixed by an assumed volume for each oxide, which the added thickness mostly repeats.", "note": "This is one small glass. Its step scatters from glass to glass by 0.6 to 1.2 V, depending on the layer, so only the mean of many is a prediction. A state's shares are as the DFT code divides it among the atoms, and another division would give other shares.", "zero_of_the_shifts": "The blank only adds HfO₂ to HfO₂, which should shift nothing, yet its vacuum step lies 0.26 ± 0.05 V from that of the stack with no layer, for an unknown cause. So the zero of these shifts is unsure by about that much, and those from the blank were mostly more negative than the measured ones.", "threshold_shift_of_all_cells_V": {"mean": -0.717, "standard_error": 0.1, "cells": 127, "mean_from_the_stack_with_no_layer": -0.445}, "r2SCAN": {"vacuum_step_hafnia_less_silica_eV": 0.277, "slab_gap_eV": 3.451, "highest_filled_state_shares": {"O": 0.95, "Si": 0.0, "Hf": 0.05, "Li": 0.0, "P": 0.0}, "lowest_empty_state_shares": {"O": 0.59, "Si": 0.4, "Hf": 0.0, "Li": 0.01, "P": 0.0}, "threshold_shift_V": -1.544, "largest_force_left_eV_per_angstrom": 0.055, "dopants": {"Li": {"effective_coordination_number": 3.02, "oxygen_bond_angstrom": 1.942, "share_of_its_oxygens_on_Si": 0.15, "share_of_its_oxygens_on_Hf": 0.77}, "P": {"effective_coordination_number": 3.94, "oxygen_bond_angstrom": 1.535, "share_of_its_oxygens_on_Si": 0.25, "share_of_its_oxygens_on_Hf": 0.69}}, "Si_O_Si_bridges": 44, "oxygens_on_one_Si": 8, "O_O_bonds": 0}, "structure_from_the_learned_potentials": {"cell_angstrom": [10.5, 10.5, 29.0], "elements": "O O Si O O O O O O Si Si O Si Si Si O O O Si O O O Si O O O Si Si O O Si O O O Si O Si O O Si O O O O O Si O Si O Si Si O O Si Si Si O O O O O Si O O O O Si Si O O O O Hf O O Hf Hf O O Hf O O O Hf O O O O O O O O O Hf O O O Hf Hf O O Hf O Hf O O Hf O Hf O Hf O O O Hf O Hf Hf O O O O O Hf Hf O Hf Hf Hf Hf O O O O O O Hf O O O O Hf O O Li Li O O O O O P O O P O O Li P O Li O P O", "tags": "01111011100000101111101111100001011011100010001001100011011011101101010121122121111122211211222211222111122221212111122222112112111111221122222211111111111111111111", "positions_angstrom": [[4.499, 5.243, 8.097], [1.933, 2.512, 9.775], [6.837, 4.565, 11.68], [7.98, 6.96, 14.57], [2.778, 8.537, 11.956], [5.368, 9.921, 7.926], [6.381, 2.991, 11.755], [9.5, 10.275, 10.062], [0.028, 5.462, 10.519], [0.792, 3.009, 8.747], [7.914, 2.068, 6.473], [8.447, 5.785, 8.606], [2.76, 0.124, 5.732], [0.438, 2.083, 5.962], [9.001, 5.884, 10.103], [2.792, 8.955, 5.319], [1.073, 3.34, 16.49], [8.819, 7.497, 10.398], [0.529, 5.112, 12.059], [8.175, 4.706, 10.802], [0.088, 8.695, 11.838], [0.823, 3.657, 5.578], [3.878, 8.403, 10.782], [5.919, 1.146, 9.937], [7.909, 9.426, 11.867], [10.437, 1.339, 12.045], [2.718, 3.257, 10.991], [3.788, 9.513, 8.12], [1.086, 4.467, 8.028], [6.609, 2.054, 5.468], [2.963, 7.455, 6.15], [3.871, 6.995, 10.028], [4.731, 3.863, 5.842], [3.876, 2.207, 11.498], [4.462, 5.527, 9.729], [4.02, 1.155, 5.314], [0.746, 4.999, 16.199], [1.384, 6.411, 12.496], [5.39, 8.604, 11.334], [8.201, 5.135, 7.149], [9.337, 1.757, 5.72], [6.716, 5.608, 6.58], [7.359, 2.476, 16.805], [8.079, 3.522, 7.177], [2.84, 0.066, 7.352], [6.01, 0.874, 8.342], [5.756, 5.335, 10.692], [5.057, 2.26, 6.0], [9.622, 5.495, 6.379], [9.992, 1.225, 10.59], [5.455, 1.732, 11.396], [3.342, 8.028, 7.627], [1.396, 0.926, 5.272], [5.08, 5.308, 6.567], [1.37, 8.009, 12.559], [8.608, 5.377, 14.22], [7.493, 1.018, 7.663], [7.874, 4.782, 17.827], [7.254, 5.149, 13.105], [1.676, 6.366, 6.167], [3.364, 4.528, 10.31], [6.362, 9.427, 12.306], [9.928, 2.496, 9.604], [4.261, 6.503, 5.769], [3.51, 9.567, 9.715], [9.747, 4.96, 13.029], [0.707, 5.04, 6.516], [9.212, 8.93, 11.041], [0.707, 1.94, 7.544], [1.56, 3.815, 12.024], [5.08, 1.998, 7.613], [5.722, 0.446, 12.421], [9.062, 4.77, 22.189], [2.761, 2.109, 14.215], [8.944, 10.217, 20.065], [3.81, 2.184, 23.294], [7.31, 2.184, 23.296], [9.981, 5.509, 15.367], [5.559, 6.133, 23.669], [1.802, 9.066, 18.389], [0.868, 0.42, 17.771], [5.555, 7.47, 19.793], [1.949, 10.378, 20.065], [5.801, 8.63, 18.104], [0.306, 8.907, 21.913], [9.063, 3.328, 23.718], [3.81, 8.906, 21.91], [0.029, 8.072, 18.654], [4.566, 7.08, 17.454], [3.814, 6.184, 21.711], [3.83, 9.56, 18.434], [1.323, 8.462, 14.088], [7.304, 8.905, 21.911], [9.055, 10.019, 22.196], [7.308, 6.186, 21.711], [9.056, 0.884, 23.669], [0.566, 5.293, 17.856], [7.239, 6.097, 19.557], [5.558, 10.022, 22.199], [7.315, 3.656, 21.903], [2.059, 3.326, 23.712], [2.002, 3.729, 18.437], [5.455, 2.006, 19.031], [5.384, 1.864, 17.002], [3.998, 0.555, 16.216], [0.31, 6.187, 21.709], [5.563, 4.772, 22.188], [5.559, 0.888, 23.675], [0.307, 7.429, 23.299], [6.514, 0.109, 17.704], [3.809, 7.43, 23.299], [7.605, 7.681, 18.45], [9.054, 8.574, 23.723], [5.602, 4.958, 20.051], [10.484, 1.021, 19.533], [2.97, 1.933, 18.28], [3.995, 6.236, 19.504], [0.308, 2.183, 23.293], [2.058, 6.13, 23.665], [3.812, 3.654, 21.901], [2.058, 0.884, 23.666], [0.306, 0.936, 21.71], [3.662, 3.102, 16.197], [7.273, 0.858, 19.482], [7.305, 7.43, 23.3], [2.079, 4.997, 20.081], [4.128, 5.556, 16.139], [2.058, 10.018, 22.194], [3.923, 0.665, 19.624], [0.46, 6.406, 19.592], [5.642, 10.139, 20.132], [8.766, 2.07, 19.131], [0.64, 2.852, 19.492], [9.136, 5.373, 20.042], [3.816, 0.936, 21.712], [2.058, 8.573, 23.722], [2.193, 1.393, 16.327], [5.438, 6.653, 14.864], [7.306, 0.936, 21.712], [0.31, 3.656, 21.899], [5.555, 8.577, 23.728], [2.062, 4.77, 22.188], [9.059, 6.132, 23.667], [5.561, 3.33, 23.714], [9.355, 3.799, 18.85], [9.057, 8.276, 17.313], [9.927, 8.926, 15.73], [1.899, 8.853, 16.382], [4.089, 4.391, 14.148], [3.613, 4.884, 18.039], [2.156, 5.672, 15.776], [3.981, 2.974, 14.637], [5.291, 2.172, 14.632], [7.901, 4.3, 15.286], [6.597, 7.627, 14.882], [6.669, 8.421, 16.154], [6.286, 8.765, 13.792], [1.092, 1.515, 13.43], [0.818, 9.241, 15.346], [2.313, 7.441, 19.518], [4.828, 0.328, 14.475], [1.069, 0.251, 14.991], [7.283, 4.001, 16.655], [5.764, 4.254, 16.628]]}, "structure_after_r2SCAN": {"cell_angstrom": [10.5, 10.5, 29.0], "elements": "O O Si O O O O O O Si Si O Si Si Si O O O Si O O O Si O O O Si Si O O Si O O O Si O Si O O Si O O O O O Si O Si O Si Si O O Si Si Si O O O O O Si O O O O Si Si O O O O Hf O O Hf Hf O O Hf O O O Hf O O O O O O O O O Hf O O O Hf Hf O O Hf O Hf O O Hf O Hf O Hf O O O Hf O Hf Hf O O O O O Hf Hf O Hf Hf Hf Hf O O O O O O Hf O O O O Hf O O Li Li O O O O O P O O P O O Li P O Li O P O", "tags": "01111011100000101111101111100001011011100010001001100011011011101101010121122121111122211211222211222111122221212111122222112112111111221122222211111111111111111111", "positions_angstrom": [[4.499, 5.243, 8.097], [1.949, 2.554, 9.762], [6.828, 4.626, 11.654], [7.902, 7.123, 14.502], [2.748, 8.59, 11.94], [5.368, 9.921, 7.926], [6.38, 3.055, 11.723], [9.451, 10.286, 10.027], [0.013, 5.571, 10.518], [0.792, 3.009, 8.747], [7.914, 2.068, 6.473], [8.447, 5.785, 8.606], [2.76, 0.124, 5.732], [0.438, 2.083, 5.962], [8.974, 5.93, 10.112], [2.792, 8.955, 5.319], [0.955, 3.599, 16.464], [8.718, 7.533, 10.4], [0.497, 5.21, 12.066], [8.18, 4.714, 10.786], [0.049, 8.703, 11.789], [0.823, 3.657, 5.578], [3.861, 8.453, 10.786], [5.91, 1.185, 9.928], [7.872, 9.506, 11.861], [10.396, 1.337, 12.016], [2.686, 3.333, 10.99], [3.788, 9.513, 8.12], [1.086, 4.467, 8.028], [6.609, 2.054, 5.468], [2.963, 7.455, 6.15], [3.892, 7.054, 10.011], [4.731, 3.863, 5.842], [3.86, 2.29, 11.478], [4.45, 5.574, 9.723], [4.02, 1.155, 5.314], [0.64, 5.251, 16.178], [1.37, 6.488, 12.532], [5.37, 8.701, 11.313], [8.201, 5.135, 7.149], [9.337, 1.757, 5.72], [6.716, 5.608, 6.58], [7.25, 2.706, 16.798], [8.079, 3.522, 7.177], [2.84, 0.066, 7.352], [6.01, 0.874, 8.342], [5.765, 5.375, 10.637], [5.057, 2.26, 6.0], [9.622, 5.495, 6.379], [9.942, 1.23, 10.568], [5.432, 1.812, 11.379], [3.342, 8.028, 7.627], [1.396, 0.926, 5.272], [5.08, 5.308, 6.567], [1.337, 8.088, 12.569], [8.543, 5.54, 14.19], [7.493, 1.018, 7.663], [7.748, 5.047, 17.779], [7.212, 5.28, 13.05], [1.676, 6.366, 6.167], [3.332, 4.606, 10.31], [6.324, 9.53, 12.303], [9.924, 2.505, 9.583], [4.261, 6.503, 5.769], [3.48, 9.598, 9.7], [9.698, 5.075, 13.011], [0.707, 5.04, 6.516], [9.156, 8.96, 11.034], [0.707, 1.94, 7.544], [1.498, 3.891, 11.982], [5.08, 1.998, 7.613], [5.687, 0.545, 12.408], [8.928, 5.098, 22.167], [2.612, 2.341, 14.174], [8.819, 10.511, 20.034], [3.676, 2.511, 23.272], [7.176, 2.512, 23.274], [9.888, 5.729, 15.318], [5.425, 6.46, 23.647], [1.682, 9.332, 18.376], [0.752, 0.685, 17.736], [5.397, 7.77, 19.745], [1.81, 10.672, 20.035], [5.658, 8.88, 18.044], [0.172, 9.234, 21.891], [8.929, 3.656, 23.696], [3.676, 9.233, 21.888], [-0.102, 8.359, 18.642], [4.426, 7.332, 17.401], [3.68, 6.512, 21.688], [3.705, 9.844, 18.419], [1.269, 8.645, 14.059], [7.17, 9.232, 21.889], [8.921, 10.346, 22.174], [7.174, 6.514, 21.688], [8.922, 1.212, 23.646], [0.445, 5.57, 17.822], [7.11, 6.393, 19.546], [5.424, 10.35, 22.177], [7.18, 3.983, 21.88], [1.925, 3.653, 23.69], [1.87, 4.013, 18.428], [5.325, 2.275, 18.969], [5.271, 2.099, 16.966], [3.857, 0.81, 16.172], [0.176, 6.514, 21.687], [5.429, 5.1, 22.165], [5.425, 1.215, 23.653], [0.173, 7.757, 23.277], [6.379, 0.357, 17.662], [3.674, 7.758, 23.277], [7.481, 7.984, 18.466], [8.92, 8.902, 23.701], [5.474, 5.259, 20.024], [10.367, 1.308, 19.516], [2.849, 2.222, 18.241], [3.862, 6.512, 19.475], [0.174, 2.51, 23.27], [1.924, 6.458, 23.643], [3.678, 3.982, 21.878], [1.924, 1.211, 23.644], [0.172, 1.263, 21.687], [3.547, 3.37, 16.129], [7.16, 1.13, 19.46], [7.171, 7.757, 23.278], [1.949, 5.286, 20.049], [4.011, 5.771, 16.123], [1.924, 10.345, 22.172], [3.793, 0.947, 19.6], [0.325, 6.694, 19.57], [5.512, 10.458, 20.117], [8.637, 2.359, 19.117], [0.506, 3.136, 19.468], [9.006, 5.67, 20.011], [3.682, 1.263, 21.689], [1.924, 8.901, 23.699], [2.056, 1.662, 16.311], [5.378, 6.804, 14.851], [7.172, 1.263, 21.69], [0.176, 3.983, 21.876], [5.421, 8.904, 23.706], [1.928, 5.097, 22.165], [8.925, 6.46, 23.645], [5.427, 3.658, 23.692], [9.213, 4.089, 18.843], [8.931, 8.562, 17.294], [9.836, 9.107, 15.657], [1.785, 9.031, 16.379], [3.917, 4.625, 14.055], [3.512, 5.125, 18.022], [2.045, 5.924, 15.754], [3.834, 3.219, 14.57], [5.135, 2.411, 14.518], [7.824, 4.486, 15.263], [6.532, 7.777, 14.868], [6.621, 8.578, 16.133], [6.213, 8.898, 13.778], [0.986, 1.629, 13.439], [0.738, 9.424, 15.32], [2.184, 7.716, 19.49], [4.578, 0.606, 14.396], [1.002, 0.428, 14.97], [7.178, 4.228, 16.627], [5.66, 4.473, 16.566]]}, "run_times": ["melt and quench of 2 cells with the learned potential PET-MAD, 64 runs (164 atoms): 2,331 to 5,961 s each on 4 vCPUs (AMD EPYC, Intel Xeon).", "r²SCAN relaxation, 128 runs (164 atoms): 110 to 1,378 s each on 16 vCPUs (AMD EPYC, Intel Xeon).", "HSE06 single point, 4 runs (164 atoms): 411 to 694 s each on 16 vCPUs (AMD EPYC, Intel Xeon)."]}